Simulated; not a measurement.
{"step": "SiFI3* → SiFI2* + I*", "face": "C54-TiSi₂(111)", "about": "Part of a network of reactions for the thermal atomic layer deposition of TiSi2 on itself. The slab was cut from the crystal at rev-vdW-DF2's lattice (a = 4.805, b = 8.267, c = 8.541 Å), and is 6.9 Å thick, with its lowest 42% of atoms held and Si outermost. In rev-vdW-DF2 it had the lowest surface energy of 26 endings of 9 low-index faces that aren't polar, each in its smallest cell, at chemical potentials midway between those of the film's equilibria with its two neighbouring solids. In rev-vdW-DF2's tests of this slab with Cl, CO and an adatom, a finer k-mesh than the energies' moved an energy of adsorption by up to 0.01 eV (1.1%), a wider cell (where the site was the same) by 0.006 eV (0.5%), and more held layers by 0.04 eV (3.5%), where the percentages are of those energies' mean size. The film is taken to be this form of the crystal, though it may grow in another, or be amorphous.", "method": "Plane-wave PAW DFT in our DFT code. rev-vdW-DF2 made the structures and vibrations, from starts that learned potentials proposed, and r²SCAN+rVV10, optB88-vdW and RPBE are single points on those structures. optB88-vdW is close kin to rev-vdW-DF2, so their agreement shows little, and RPBE has no dispersion, so it binds large fragments too weakly. A star marks what is adsorbed. Each fragment is alone in its cell on a clean face, where a film that grows is crowded and rough. Energies are electronic, with no zero-point energy unless they say so. The slab is Ti24Si48, with its lowest 30 atoms held, in a cell of 1.36 nm² by 25 Å, with a dipole correction. Its k-mesh is 2×2 shifted for structures and 3×3 for energies, which are extrapolated from a Gaussian smearing of 0.2 eV. Each energy had a search for lower electronic states. rev-vdW-DF2's also tested for a magnet, and the other methods have spin only where it found one. Wavenumbers are with the slab held still, so by the reduced mass the stretch of a bond to one of its atoms is too low, by up to about half where that atom is much the lighter. Reactants and products are each at their lowest found, and apart, from runs that aren't among those timed here. For a metal complex that any cycle doses, a whole silane, H2, O2, O3 and N2O, that is only among the forms in which it lands from the gas. Free molecules and solids were relaxed in rev-vdW-DF2 too, in cells and meshes of their own, and each method has one cutoff for them and the slab. Atoms count as bonded within 1.22 times the sum of their covalent radii plus 0.1 Å, and hollows of different stacking aren't told apart.", "search": "The learned potential PET-MAD began 18 scans and 40 guesses with the bonds half made, and refined the lowest, which it also tried at 24 other places. Another learned potential climbed from 32 copies of the lowest tops. DFT tried 4 of the lowest paths, and a lower one may exist. Moves between sites and conformers are taken to be faster than the step. One calculator jumped between all these structures, which is the likely cause of any warning on its trajectory's energy.", "known_errors": ["Against 15 barriers of small molecules on Ru, Rh, Ir and NiAl, derived from measurements (three are those of functionals that match molecular beams, one of them RPBE), the mean absolute error was 0.41 eV (46% of the mean size) in rev-vdW-DF2, 0.50 (55%) in r²SCAN+rVV10, 0.35 (39%) in optB88-vdW and 0.16 (18%) in RPBE. On average rev-vdW-DF2 put the 7 from the gas 0.56 eV (77%) too low, the 5 splittings on the surface 0.29 eV (31%) too low and the 3 recombinations 0.28 eV (22%) too high. In rev-vdW-DF2, 29 differences between them of over 0.2 eV (0.87 on average) were 58% off, and 86% had the right sign. So rev-vdW-DF2 missed our pass mark (0.2 eV and 25%, with differences under 50% off and 85% right in sign). RPBE met it. Trends between faces are barely tested. No measured case had a halogen, a precursor or a large ligand, or was on Mo or a silicide.", "A random 162 steps were searched again on PET-MAD alone, about three times as hard and from another seed. In rev-vdW-DF2 its top was over 0.1 eV lower (about 14% of a typical barrier) in 24, and that much higher in 11. Only 10 of the lower ones were converged saddles that lead to the products, and those were at most 0.5 eV lower.", "As a test of the program alone, VASP made r²SCAN+rVV10 single points on the same structures for 1099 steps of smaller fragments without spin. Its barriers differed from our DFT code's by a mean 0.004 eV (0.6% of their mean size), and by at most 0.03."], "outcome": "The top is a saddle that was converged on DFT's forces, with a negative curvature along its mode. DFT relaxations from its two sides gave the structures before and after it. Those could stop at 0.05 eV/Å, so either may be a shelf and no true minimum.", "top_above_the_reactants_eV": {"rev-vdW-DF2": 0.14, "r²SCAN+rVV10": 0.2, "optB88-vdW": 0.15, "RPBE": 0.17, "range": "0.06 eV, 36% of their mean size (0.06 eV without RPBE)"}, "top_above_the_free_molecule_eV": {"rev-vdW-DF2": -0.53, "r²SCAN+rVV10": -0.43, "optB88-vdW": -0.6, "RPBE": 0.6, "range": "1.20 eV, 222% of their mean size (0.17 eV without RPBE)", "signs": "differ, but only by RPBE's"}, "reaction_energy_eV": {"rev-vdW-DF2": -1.19, "r²SCAN+rVV10": -1.13, "optB88-vdW": -1.11, "RPBE": -1.06, "range": "0.13 eV, 12% of their mean size (0.08 eV without RPBE)", "signs": "agree"}, "rates": {"about": "By transition-state theory, at kT/h over the highest in free energy of the top and the two sides, with no tunnelling, diffusion or count of equivalent paths. Where two fragments meet, a constant is per site, and is to be multiplied by both coverages. The adsorbate's atoms vibrate harmonically on a rigid slab, with imaginary modes and those under 50 cm⁻¹ raised to that, which understates the entropy of what is loosely bound.", "°C": [200, 300, 400], "forward": {"rev-vdW-DF2_zero_point_change_to_the_top_eV": -0.01, "rev-vdW-DF2_prefactor_over_the_top_at_300_°C_per_s": "3.0e+12", "log10_rate_constant_per_s": {"rev-vdW-DF2": [11.1, 11.4, 11.5], "r²SCAN+rVV10": [10.4, 10.8, 11.1], "optB88-vdW": [11.0, 11.3, 11.5], "RPBE": [10.8, 11.1, 11.3], "range": [0.7, 0.6, 0.4], "range_without_RPBE": [0.7, 0.6, 0.4]}}, "backward": {"rev-vdW-DF2_zero_point_change_to_the_top_eV": 0.0, "rev-vdW-DF2_prefactor_over_the_top_at_300_°C_per_s": "2.2e+12", "log10_rate_constant_per_s": {"rev-vdW-DF2": [-1.8, 0.6, 2.4], "r²SCAN+rVV10": [-1.9, 0.6, 2.3], "optB88-vdW": [-1.1, 1.2, 2.9], "RPBE": [-0.8, 1.5, 3.1], "range": [1.1, 0.9, 0.8], "range_without_RPBE": [0.8, 0.6, 0.6]}}, "from_the_gas": {"about": "Of an ideal gas that is trapped at every collision, and then either leaves or takes this step, on 15 sites a nm².", "collisions_per_site_and_s_at_10_Pa": [3900.0, 3500.0, 3300.0], "log10_chance_per_collision": {"rev-vdW-DF2": [-0.2, -0.6, -1.1], "r²SCAN+rVV10": [-0.9, -1.4, -1.8], "optB88-vdW": [0.0, -0.2, -0.6], "RPBE": [-11.7, -10.4, -9.4], "range": [11.7, 10.2, 8.8], "range_without_RPBE": [0.9, 1.2, 1.2]}}}, "in_rev-vdW-DF2": {"apart": {"SiFI3*": "I to 1 Ti", "SiFI2*": "Si to 1 Si and 1 Ti; I to 1 Si", "I*": "I to 1 Si and 1 Ti"}, "along_the_path": {"before": {"eV_against_the_top_on_the_structures_mesh": -0.06, "parting_Si2–I5_Å": 2.53, "bonded": "I to 1 Ti"}, "top": {"eV_against_the_top_on_the_structures_mesh": 0.0, "parting_Si2–I5_Å": 2.64, "bonded": "I to 1 Si and 1 Ti"}, "after": {"eV_against_the_top_on_the_structures_mesh": -0.87, "parting_Si2–I5_Å": 3.66, "bonded": "Si to 1 Si; I to 1 Ti; I to 1 Si and 1 Ti"}}, "at_the_top": {"bonds_to_the_slab_Å": {"I5–Ti(s)": [2.94], "I5–Si(s)": [3.1]}, "own_bonds_Å": {"F1–Si2": 1.61, "Si2–I3": 2.48, "Si2–I4": 2.48, "Si2–I5": 2.64}, "bader_charge_e": -0.21, "bader_charges_e": {"F1": -0.85, "Si2": 1.74, "I3": -0.4, "I4": -0.41, "I5": -0.29}, "work_function_eV": {"clean": 4.68, "with_it": 4.94}, "d_band_centre_of_the_bonded_atoms_when_clean_eV": 1.13, "largest_move_of_a_slab_atom_Å": 0.14, "wavenumbers_cm-1": "50i 10 19 31 34 36 55 64 87 135 181 184 338 386 811", "structure_Å": "F1 0.00 0.00 4.69; Si2 0.23 0.50 3.18; I3 2.70 0.65 3.02; I4 -0.96 2.67 3.10; I5 -1.03 -1.53 2.06; Ti(s) -0.99 -1.35 -0.88; Si(s) -2.65 -3.14 -0.03"}}, "notes": ["SiFI3* is taken as it lands from the gas, with no full bond from its Si to the slab. A form with one may be much lower, and may be the one in which it lands on another face.", "In RPBE the reactant lies above the free molecule at this structure, so that method's rates here mean little."], "run_times": ["a search for a fragment's poses with the learned potential PET-MAD (77 atoms): 444 s on 16 vCPUs (Intel Xeon).", "a search for a step's saddles with the learned potential PET-MAD (77 atoms): 917 s on 16 vCPUs (AMD EPYC).", "rev-vdW-DF2 search for a saddle and its ends in our DFT code, with the learned potential PET-MAD choosing the steps, 2 runs (77 atoms): 378 to 1,202 s each on 16 vCPUs (AMD EPYC, Intel Xeon).", "rev-vdW-DF2 relaxation of a slab in our DFT code (72 atoms): 25 s on 16 vCPUs (AMD EPYC).", "rev-vdW-DF2 single point on a slab in our DFT code, with a search for lower electronic states, 3 runs (72 to 77 atoms): 14 to 344 s each on 16 vCPUs (AMD EPYC, Intel Xeon).", "r²SCAN+rVV10 single point on a slab in our DFT code, with a search for lower electronic states, 2 runs (72 to 77 atoms): 85 to 127 s each on 16 vCPUs (AMD EPYC).", "optB88-vdW single point on a slab in our DFT code, with a search for lower electronic states, 2 runs (72 to 77 atoms): 27 to 37 s each on 16 vCPUs (AMD EPYC).", "RPBE single point on a slab in our DFT code, with a search for lower electronic states, 2 runs (72 to 77 atoms): 19 to 130 s each on 16 vCPUs (AMD EPYC, Intel Xeon).", "searches for saddles and their ends with a learned potential, and not DFT (77 atoms): 10 s on one shared H100.", "rev-vdW-DF2 force constants of an adsorbate by finite differences in our DFT code (77 atoms): 296 s on 16 vCPUs (AMD EPYC)."]}